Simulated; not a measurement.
{"formula": "InOF", "space_group": "Fddd", "property": "elastic stiffness", "method": {"name": "r²SCAN, from the stresses under strains of about 1% with the atoms relaxed, at 0 K", "program": "dft", "known_error": "In our tests of r²SCAN on semiconductors and insulators without moments, the bulk modulus was typically 6% from the measured one (167 crystals), and the shear modulus 4%, mostly too high (57)."}, "notes": ["The constants are the independent ones, in Voigt's notation, with x along a and y in the plane of a and b.", "The first three moduli are a polycrystal's, as Hill's means of Reuss's and Voigt's bounds, and they give the sound speeds and the Debye temperature. The hydrostatic bulk modulus is a single crystal's, in the limit of zero pressure. The minimum conductivity is Cahill's estimate of what vibrations alone would carry in the same solid fully disordered, at high temperature, and isn't the crystal's.", "An elastically stable crystal can still have unstable vibrations.", "The remaining notes are on the crystal's structure and ground state.", "The gap of an oxide of Zn, Cd, In or tetravalent Sn in r²SCAN is often half the real one."], "values": {"bulk_modulus_GPa": 159, "shear_modulus_GPa": 64.2, "young_modulus_GPa": 170, "poisson_ratio": 0.32, "elastically_stable": true, "elastic_constants_GPa": {"C11": 216, "C12": 130, "C13": 97.4, "C22": 247, "C23": 126, "C33": 272, "C44": 81.7, "C55": 45.7, "C66": 76.4}, "density_g_per_cm3": 6.57, "hydrostatic_bulk_modulus_GPa": 158, "bulk_modulus_bounds_GPa": [158, 160], "shear_modulus_bounds_GPa": [62.2, 66.2], "universal_anisotropy_index": 0.34, "bulk_over_shear_modulus": 2.48, "young_moduli_along_x_y_z_GPa": [143, 148, 202], "linear_compressibilities_along_x_y_z_per_TPa": [2.79, 1.59, 1.94], "longitudinal_sound_speed_km_per_s": 6.1, "transverse_sound_speed_km_per_s": 3.13, "mean_sound_speed_km_per_s": 3.5, "debye_temperature_K": 448, "minimum_lattice_thermal_conductivity_W_per_m_K": 1.3}, "measured": ["Measured: density 6.6 g/cm³."], "structure": {"origin_choice": 2, "cell": {"a": 7.06, "b": 8.392, "c": 10.224}, "sites": [["In", "16f", 0.125, 0.4246, 0.125], ["O", "16g", 0.125, 0.125, 0.4884], ["F", "16c", 0, 0, 0]], "relaxed_in": "r²SCAN", "starting_structure": "a measured one from the Crystallography Open Database"}, "ground_state": {"method": "r²SCAN", "program": "dft", "energy_above_hull_meV_per_atom": 0, "magnetic_order": "none"}, "run_times": {"this_property": ["r²SCAN relaxation in a fixed cell for the elastic constants, 5 runs (12 atoms, 128 k-points): from 14 s (3 steps) to 32 s (4 steps) on 4 vCPUs, summing to 2.1 min.", "r²SCAN relaxation in a fixed cell for the elastic constants (12 atoms, 128 k-points, 4 steps): 6 s on 16 vCPUs (AMD EPYC).", "Together these used 10 vCPU-minutes."]}}